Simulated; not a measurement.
{"formula": "RbMnCl3", "space_group": "P6_3/mmc", "property": "magnetocrystalline anisotropy and orbital moments", "method": {"name": "r²SCAN with spin–orbit coupling, in the projected form, by second variation", "program": "dft", "known_error": "On insulators with first-row d³ or high-spin d⁵ ions in our tests, it missed the measured anisotropy by up to 0.35 meV per magnetic atom. On eight of those in the DFT code, second variation missed by up to 0.13 meV, which was half of that crystal's measured value, and gave the wrong sign for one with a tiny anisotropy. r²SCAN has no unique form for spins that can tilt. On 60 random magnets with small cells, in the DFT code but with older PAW data and coarser k-meshes, the spin–orbit part in its multicollinear form, which we trust less, differed from the projected form's by a median of 21%, and had the other sign for 6. In the projected form, second variation came within 10% of self-consistent runs for 56 of the 58 of those that had both."}, "notes": ["In the calculated order, spins are opposed in all of the Mn2–Mn2 pairs at 3.15 Å. An element's sites are numbered as they come in the structure. The real crystal's pattern can be another.", "The anisotropy is for 0 K, and includes the dipolar energy. We haven't tested the orbital moments against measurements.", "The remaining notes are on the crystal's structure and ground state.", "In our tests on five chlorides and bromides, the gap in r²SCAN with a U was up to 1.5 eV too narrow.", "r²SCAN+U+rVV10 can choose the wrong magnetic order, or give one to a crystal that really has none."], "caution": "Some of these results are doubtful; see the notes after them.", "values": {"anisotropy_constant_MJ_per_m3": -0.051, "anisotropy_energy_meV_per_magnetic_atom": -0.042, "easy_plane_at_right_angles_to": "c", "direction_is_clear_of_the_known_error": false, "orbital_moments_μB": {"spins along c": {"Mn1": 0.005, "Mn2": 0.005}, "spins along a": {"Mn1": 0.005, "Mn2": 0.005}}}, "structure": {"cell": {"a": 7.115, "c": 17.742}, "sites": [["Rb", "2b", 0, 0, 0.25], ["Rb", "4f", "1/3", "2/3", 0.086], ["Mn", "2a", 0, 0, 0], ["Mn", "4f", "1/3", "2/3", 0.6614], ["Cl", "6h", 0.5042, 0.0084, 0.25], ["Cl", "12k", 0.1659, 0.3318, 0.5821]], "relaxed_in": "r²SCAN+U+rVV10 (U = 1.7 eV on Mn)", "starting_structure": "a calculated one from the Materials Project"}, "ground_state": {"method": "r²SCAN+U+rVV10", "program": "dft", "energy_above_hull_meV_per_atom": 0, "magnetic_order": "antiferromagnetic"}, "notes_on_the_results": {"notes": ["Spin–orbit coupling is added to the collinear state by second variation. In r²SCAN the spin moments within atomic spheres are Mn1 ±4.38, Mn2 ±4.39 μB. This calculation leaves out the U, so its moments and gap differ from the ground state's. Without spin–orbit coupling, and on a rough k-mesh, the gap is about 3.7 eV.", "The spins come out lying in the plane at right angles to c. Along c they cost 0.042 meV per magnetic atom more, so K = −0.051 MJ/m³. K is less than semilocal functionals usually miss by in an insulator, so which direction is easier isn't settled.", "In meV per magnetic atom, the energy along a less that along c is made of −0.0073 from spin–orbit coupling in second variation and −0.0343 from the dipolar fields between the atoms (without a sample's shape). Half the change in each element's spin–orbit energy is Rb +0.0001, Mn −0.0063, Cl −0.0011. That splits what two elements cause together equally between them, and would add up to the first part if second order were exact.", "Orbital moments are means over a site's atoms, projected on orthogonalised (Löwdin) atomic orbitals, in second variation, and positive where parallel to the atom's spin.", "The dipolar part is summed over the spin density of the run without spin–orbit coupling. It leaves out each atom's field on itself, taking an atom to be all the points that lie nearest to it. With touching spheres as the atoms, it would be −0.0348 meV per magnetic atom, in place of −0.0343.", "In its projected form, r²SCAN sees the spin density only along the direction that is being tested, so a tilt of the spins away from that direction has no exchange field.", "The finest k-mesh has 256 points, with a smearing of 0.05 eV. The directions are compared by their free energies at that smearing. The PAW data and the cutoff, of 528 eV, are the defaults of the DFT code."]}, "run_times": {"this_property": ["r²SCAN single point (30 atoms, 32 k-points, spin-polarised): 34 s on 8 vCPUs (Intel Xeon).", "NumPy and SciPy, dipolar sum over the spin density: 46 s on 8 vCPUs (Intel Xeon).", "r²SCAN single point with force-theorem magnetic anisotropy, continued from the converged state, 2 runs (30 atoms, 32 k-points, spin-polarised): 2.0 min and 4.9 min (256-point k-mesh for the non-self-consistent bands) on 8 vCPUs (Intel Xeon).", "Together these used 66 vCPU-minutes."]}}